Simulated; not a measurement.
{"formula": "Rb2MnF6", "space_group": "Fm-3m", "property": "lattice thermal conductivity", "of": {"temperature_K": 600}, "method": {"name": "the phonons' Boltzmann equation with three-phonon, four-phonon and isotope scattering but none by spins, and wave-like tunnelling between branches, on forces from r²SCAN+U", "program": "The DFT code, phono3py 4.13 and FourPhonon 1.3, with our own scripts for the force constants", "known_error": "In our tests near 300 K, some in PBEsol, crystals that were too anharmonic for this method or had imaginary modes came out at 0.3 to 4 times the measured value."}, "notes": ["The forces are those of the ferromagnetic state that was calculated, at 0 K. Heat that the spins carry is left out, and so is their scattering of phonons. That scattering would lower the lattice's part, above all where the spins are disordered. In our test at 300 K, MnF₂, MnO and MnTe, and NiO and Fe₂O₃ with a U, came out at 0.7 to 1.4 times their measured conductivities, but Cr₂O₃ at 3.4 times.", "Wavevectors q are in the reciprocal axes of the conventional cell.", "The remaining notes are on the crystal's structure and ground state.", "In our tests on five chlorides and bromides, the gap in r²SCAN with a U was up to 1.5 eV too narrow. We have tested no fluoride, whose gap may be several eV too narrow.", "r²SCAN+U can choose the wrong magnetic order, or give one to a crystal that really has none."], "caution": "Some of these results are doubtful; see the notes after them.", "structure": {"cell": {"a": 8.472}, "sites": [["Rb", "8c", 0.25, 0.25, 0.25], ["Mn", "4a", 0, 0, 0], ["F", "24e", 0.214, 0, 0]], "relaxed_in": "r²SCAN+U (U = 1.7 eV on Mn)", "starting_structure": "a measured one from the Crystallography Open Database"}, "values": {"conductivity_W_per_m_K": null}, "ground_state": {"method": "r²SCAN+U", "program": "dft", "energy_above_hull_meV_per_atom": 0, "magnetic_order": "ferromagnetic", "kind_of_order_is_decided_in_this_method": false}, "notes_on_the_results": {"notes": ["The conductivity isn't settled, since at 600 K the calculated widths of its phonons are on average 28.7% of their frequencies, counting none as over 100%, and we trust this perturbation theory only up to 8%. Without four-phonon scattering, whose calculated rates are unsure once they are so high, the mean width would be 2.2%. The fitted force constants give no imaginary phonon.", "The solution itself came to 0.73 W/(m K), as a mean over directions. That and the figures below may be far off, and count as no values. In our tests, crystals that were too anharmonic mostly came out at 0.4 to 0.9 times their measured conductivities, but CuI at 4 times. The force constants were fitted to the forces in 56 randomly displaced supercells, with Born charges found by perturbation theory with PBEsol+U, on the crystal as relaxed in that, with a U of 3.9 eV on Mn.", "The heat capacity is 2.34 MJ/(m³ K). In displacements as large as classical thermal motion's, the cubic forces are 27% of the harmonic ones. The strongest bonds set that figure, which says little of a loosely held atom. Over all the modes, most of which carry little heat, the phonons' widths are on average 28.7% of their frequencies, and would be 2.2% without four-phonon scattering. Four-phonon collisions make 41% of the scattering of those that carry the heat.", "Half of the heat is carried by phonons below 39 cm⁻¹, and nine tenths below 70, in a spectrum that reaches 671 and whose widest gap runs from 337 to 502. Half is carried by free paths of over 3.6 nm, in modes that hold 1.9% of the heat capacity. Half is carried by phonons that are faster than 1.6 km/s, and half by those that live longer than 1.8 ps. These medians follow whichever modes still carry the heat, so more scattering can raise them.", "By frequency, in steps of 20 cm⁻¹ from zero, the shares of the heat are 17, 34, 34, 9, 1 and 2%, with 4% above 120. By branch, counted from the lowest at each wavevector, the first 6 carry 28, 30, 32, 1, 2 and 0%, and the other 21 together 7%.", "These are the 8 modes with the largest shares of the heat on this mesh of 1,331 wavevectors, each with its number of equivalent wavevectors, its frequency, speed and lifetime, and their joint share: branch 3 at q = (3/11, 1/11, 1/11), ×24, 35 cm⁻¹, 2.8 km/s, 3.2 ps, 4.4%; branch 3 at q = (1/11, 1/11, 1/11), ×8, 19 cm⁻¹, 3.0 km/s, 5.8 ps, 4.1%; branch 3 at q = (2/11, 0, 0), ×6, 21 cm⁻¹, 2.9 km/s, 7.7 ps, 3.7%; branch 3 at q = (2/11, 2/11, 0), ×12, 30 cm⁻¹, 2.9 km/s, 4.0 ps, 3.0%; branch 1 at q = (1/11, 1/11, 1/11), ×8, 10 cm⁻¹, 1.5 km/s, 12 ps, 2.2%; branch 2 at q = (1/11, 1/11, 1/11), ×8, 10 cm⁻¹, 1.5 km/s, 12 ps, 2.2%; branch 3 at q = (5/11, 3/11, 1/11), ×48, 59 cm⁻¹, 2.4 km/s, 1.2 ps, 1.9%; branch 3 at q = (3/11, 3/11, 1/11), ×24, 45 cm⁻¹, 2.7 km/s, 1.7 ps, 1.9%. The modes nearest Γ also stand for the longer waves that the mesh misses, so their shares, and those of the lowest frequencies, depend on the mesh. The four-phonon rates are sampled at random, so the lifetime and share of a mode that is scattered mostly that way can be far off.", "It would be 106% higher without four-phonon scattering, the same with one isotope of each element, and the same by relaxation times. The rise without four-phonon scattering is more than those collisions' share suggests, partly since it rests on modes with little other scattering, which are sampled coarsely. Tunnelling between modes gives 50% of it, or 0.36 W/(m K), which is left out of the shares of the heat above. Our own correction for the longest sound waves, which phono3py's mesh samples poorly, gives 4% of the conductivity. In grains of 100 nm, whose walls scatter every phonon, it is 0.71 W/(m K), or 97% as much. That includes 0.37 W/(m K) of tunnelling, which was calculated again with the walls' scattering added to the modes' widths. Of the heat in those grains, tunnelling aside, half is carried below 41 cm⁻¹ and nine tenths below 72, and the lowest three branches carry 89%. Tunnelling isn't calculated again for the mean values without four-phonon scattering and with one isotope of each element, but is held at 0.36 W/(m K).", "By the fitted force constants, the lowest optical mode at Γ is 80 cm⁻¹, with 100% of its kinetic energy on F; and the lowest mode of the waves that double the cell, at L, is 39 cm⁻¹, moving the atoms mostly across the wavevector, with 47% of its kinetic energy on Rb, 35% on F and 19% on Mn. Under 40 cm⁻¹ the fit can be off by tens of cm⁻¹, and can hide a weak instability. A mode can be low because its atoms are heavy, so these shares needn't show which atom is held most loosely.", "At 600 K its phonons are strongly damped. Heat then also shifts their frequencies, which is left out, and can change the value by a third or more.", "A separate calculation of its harmonic spectrum, by frozen waves, found no imaginary mode at its own wavevectors.", "The remaining notes are on the crystal's structure and ground state.", "The magnetic order is undecided, since the lowest states are too close to rank with confidence.", "The gap depends on the order: in r²SCAN+U and on the same k-points, another state, with opposed spins and no net moment, has a gap that is 0.06 eV wider."]}, "run_times": {"this_property": ["Drawing of randomly displaced supercells: 1 s on 4 vCPUs (AMD EPYC).", "r²SCAN+U single point, 44 runs (spin-polarised): from 8 s to 17 s (both of those: 45 atoms, 4 k-points) on 16 vCPUs (AMD EPYC), summing to 8.0 min.", "r²SCAN+U single point, 16 runs (spin-polarised): from 15 s (27 atoms, 2×2×2 k-mesh) to 21 s (36 atoms, 4 k-points) on 4 vCPUs, summing to 4.9 min.", "PBEsol+U single point, 2 runs (9 atoms, spin-polarised): 7 s (4×4×4 k-mesh) and 8 s (6×6×6 k-mesh) on 4 vCPUs (AMD EPYC).", "PBEsol+U relaxation (9 atoms, 4×4×4 k-mesh, spin-polarised, 5 steps): 10 s on 4 vCPUs (AMD EPYC).", "PBEsol+U single point with band energies, 3 runs (9 atoms, 6×6×6 k-mesh, spin-polarised): from 8 s (bands at 11 k-points) to 11 s (bands at 32 k-points) on 4 vCPUs, summing to 27 s.", "PBEsol+U DFPT permittivity and Born charges with their ground state (9 atoms, 4×4×4 k-mesh, further k-points of its own for the field's response, spin-polarised): 19 s on 4 vCPUs (AMD EPYC).", "phono3py and FourPhonon, phonon Boltzmann transport with three-phonon scattering and randomly sampled four-phonon processes, after a fit of force constants to given forces (9 atoms, 1,331 three-phonon q-points): 91 s on 16 vCPUs (Intel Xeon).", "Together these used 2.9 vCPU-hours."]}}